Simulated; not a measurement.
{"formula": "ZnTiO3", "space_group": "R3c", "property": "core-level binding energy in X-ray photoemission", "of": {"line": "Ti 2p3/2"}, "method": {"name": "HSE06 without the valence electrons' spin–orbit coupling, with a core electron taken out of one atom in a supercell of 80 atoms, and the valence electrons relaxed (ΔSCF)", "program": "dft", "known_error": "In our tests without moments, this calculation in HSE06 missed 25 measured lines of B to Ti by 0.45 eV on average, mostly on the low side."}, "notes": ["The hole leaves the supercell charged. The DFT code adds 0.40 eV for its periodic images, with the electrons' permittivity of 5.1 to 5.7 that it gives in r²SCAN.", "Counted from the valence band's top, an energy tells as much of that top as of the atom's charge, and a spectrum that is counted from the Fermi level would lie higher.", "The energies are the calculation's own, with no measured line to set their scale. In the supercell, the DFT code's search for a lower state of the electrons was off. Satellites, vibrations and surfaces are left out.", "The remaining notes are on the crystal's structure and ground state.", "A real form can lie above another if it is made at high pressure or temperature. DFT can also misrank two forms, as r²SCAN puts rutile above anatase, and hcp Co above bcc.", "In a wide-gap oxide of Ti, V, Nb, Ta, Mo or W, the gap in r²SCAN is typically 0 to 15% below the measured edge of absorption, by our tests."], "structure": {"cell": {"a": 5.083, "c": 13.752}, "sites": [["Zn", "6a", 0, 0, 0], ["Ti", "6a", 0, 0, 0.2204], ["O", "18b", 0.0429, 0.3434, 0.2829]], "relaxed_in": "r²SCAN", "starting_structure": "a calculated one from the Materials Project"}, "values": {"binding_energy_from_the_valence_band_top_eV": 455.25, "counted_from": "the valence band's top"}, "ground_state": {"method": "r²SCAN", "program": "dft", "energy_above_hull_meV_per_atom": 35, "magnetic_order": "none"}, "notes_on_the_results": {"notes": ["The same calculation in plain r²SCAN gives 458.07 eV. Part of that difference is the core's own, and alike in all of the element's crystals.", "The remaining notes are on the crystal's structure and ground state.", "Another structure of this formula, one from the Materials Project in space group R-3, lies 26 meV per atom below the crystal."]}, "run_times": {"this_property": ["HSE06 single point (10 atoms, 72 k-points): 12 s on 16 vCPUs (AMD EPYC).", "r²SCAN DFPT permittivity and Born charges with their ground state (10 atoms, 108 k-points, further k-points of its own for the field's response): 10 s on 4 vCPUs (AMD EPYC).", "pydefect, image-charge correction: 2 s on 4 vCPUs (Intel Xeon).", "HSE06 ΔSCF core-level binding energy from a ground state and a spin-polarised core-hole run (80 atoms, 9 k-points): 43 min on 16 vCPUs (AMD EPYC).", "r²SCAN single point (10 atoms, 72 k-points): 8 s on 4 vCPUs (AMD EPYC).", "r²SCAN ΔSCF core-level binding energy from a ground state and a spin-polarised core-hole run (80 atoms, 9 k-points): 85 s on 16 vCPUs (AMD EPYC).", "Together these used 12 vCPU-hours."]}}